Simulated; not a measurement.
{"formula": "Cu2SbF8", "space_group": "C2/m", "property": "Bader charges", "method": {"name": "r²SCAN+U (U = 3 eV on Cu), with Bader's analysis of the density", "program": "our DFT code", "known_error": "In our tests on over 100 crystals, our DFT code's and VASP's mean charges of an element differed by 0.01 e in the median, and by about 0.3 e at most, in perchlorates, where our DFT code's match a calculation with all the electrons."}, "notes": ["A Bader charge is not an oxidation state: in a salt it's usually smaller, and in an alloy it also counts how the atoms share the space.", "Our own script averages the atoms' charges, and gives any maximum of the density on a bond between two like atoms of a non-metal or metalloid to those atoms.", "Electrons between the atoms, as in an electride, count as an atom's unless the density has a maximum there.", "The values leave out spin–orbit coupling.", "The remaining notes are on the crystal's structure and ground state.", "r²SCAN+U can choose the wrong magnetic order, or give one to a crystal that really has none."], "caution": "The crystal's structure or ground state is in some doubt; see the notes after the results.", "structure": {"cell": {"a": 9.246, "b": 7.424, "c": 4.219, "beta": 90.34}, "sites": [["Cu", "4i", 0.3874, 0, 0.7466], ["Sb", "2a", 0, 0, 0], ["F", "4i", 0.1704, 0, 0.7426], ["F", "4i", 0.3998, 0, 0.2491], ["F", "8j", 0.089, 0.1833, 0.2428]], "relaxed_in": "r²SCAN+U (U = 3 eV on Cu)", "starting_structure": "a calculated one from the Alexandria database"}, "values": {"mean_charges_e": {"Cu": 1.17, "Sb": 3.39, "F": -0.72}, "mean_basin_volumes_Å3": {"Cu": 11.1, "Sb": 8.3, "F": 14.3}}, "ground_state": {"method": "r²SCAN+U", "program": "our DFT code", "energy_above_hull_meV_per_atom": 97, "magnetic_order": "ferromagnetic", "kind_of_order_is_decided_in_this_method": false}, "notes_on_the_results": {"notes": ["The remaining notes are on the crystal's structure and ground state.", "The magnetic order is undecided, since the lowest states are too close to rank with confidence.", "The ground state's Fermi level lies about 0.5 eV above a gap of about 1.3 eV, with 1 electron between them for every 11 atoms.", "The crystal comes out as a metal with its U, which suits insulators: a U favours moments, and an order of charges or orbitals that would open a gap can be missed."]}, "run_times": {"this_property": ["Our DFT code, r²SCAN+U single point with Bader charges (11 atoms, 720 k-points, spin-polarised): 55 s on 16 vCPUs (AMD EPYC)."]}}